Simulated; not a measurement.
{"formula": "Ba2TeS", "space_group": "R-3m", "property": "band gap under pressure", "method": {"name": "r²SCAN+rVV10, from cells of slightly less and more volume with the shape and atoms relaxed, at 0 K", "program": "dft", "known_error": "In our tests of r²SCAN on nine mostly stiff crystals without moments, the gap's dE/d ln V was on average 1.0 eV from the measured one and its dE/dP 7 meV per GPa, though a soft crystal's error per GPa can be many times that."}, "notes": ["The slopes leave out spin–orbit coupling, which can change them.", "The remaining notes are on the crystal's structure and ground state.", "The gap in r²SCAN+rVV10 is typically 20 to 30% too narrow, by our tests.", "With spin–orbit coupling a gap in r²SCAN+rVV10 is usually too narrow, so it needn't be nearer the real one than the gap without."], "structure": {"cell": {"a": 4.724, "c": 23.318}, "sites": [["Ba", "6c", 0, 0, 0.2423], ["Te", "3a", 0, 0, 0], ["S", "3b", 0, 0, 0.5]], "relaxed_in": "r²SCAN+rVV10", "starting_structure": "a calculated one from the Alexandria database"}, "values": {"gap_slope_with_pressure_meV_per_GPa": -54.1, "gap_slope_with_log_volume_eV": 2.08, "least_direct_gap_slope_with_log_volume_eV": 2.08, "hydrostatic_bulk_modulus_GPa": 38.5}, "ground_state": {"method": "r²SCAN+rVV10", "program": "dft", "energy_above_hull_meV_per_atom": 31, "band_gap_eV": 1.88, "band_gap_with_spin_orbit_eV": 1.65, "magnetic_order": "none"}, "notes_on_the_results": {"notes": ["With 2% less and more volume (steps of 0.02 in ln V), and the shape and atoms relaxed, the pressure changes by +0.80 and −0.74 GPa, which is a bulk modulus of 38.5 GPa. Each 1% of volume changes a by 0.34% and c by 0.33%.", "The r²SCAN+rVV10 gap changes by −43 meV when squeezed and by +41 meV when stretched, so dE/d ln V is 2.08 eV and dE/dP is −54.1 meV per GPa.", "The least direct gap changes by −43 meV when squeezed and by +40 meV when stretched, so its dE/d ln V is 2.08 eV and its dE/dP is −54.0 meV per GPa."]}, "run_times": {"this_property": ["r²SCAN+rVV10 relaxation in a fixed cell, 5 runs (4 atoms, 256 k-points): from 9 s (1 step) to 13 s (3 steps) on 4 vCPUs (AMD EPYC), summing to 53 s.", "r²SCAN+rVV10 single point with band energies, 3 runs (4 atoms, 64 k-points, bands at 26 k-points): 7 s each on 4 vCPUs (AMD EPYC), summing to 21 s.", "Together these used 4.9 vCPU-minutes."]}}